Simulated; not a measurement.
{"formula": "WN2", "space_group": "Fd-3m", "property": "dielectric response", "method": {"name": "r²SCAN perturbation theory, at 0 K", "program": "dft"}, "notes": ["In our tests on crystals that have gaps under 1.5 eV and no Pb or Bi, the electronic permittivity was up to 40% off.", "The indices and the reflectance, at normal incidence, hold well below the gap and above the vibrations, and the polarisability is by Clausius and Mossotti's relation.", "Tensors have x along a and y in the plane of a and b, and a Born tensor is that of the atom at its site's listed position, with a row for each direction of the field.", "The listed frequencies are harmonic, at Γ and transverse, with each degenerate set given once. Stability away from Γ wasn't calculated.", "The values leave out spin–orbit coupling."], "caution": "Some of these results are doubtful; see the notes after them.", "values": {"static_permittivity": 23.9, "electronic_permittivity": 8.64, "ionic_permittivity": 15.2, "refractive_index": 2.94, "principal_refractive_indices": [2.939, 2.939, 2.939], "birefringence": 0.0, "reflectance_below_the_gap": 0.242, "electronic_polarisability_Å3_per_formula_unit": 13.2, "static_permittivity_tensor": [[23.9, 0, 0], [0, 23.9, 0], [0, 0, 23.9]], "electronic_permittivity_tensor": [[8.64, 0, 0], [0, 8.64, 0], [0, 0, 8.64]], "born_charges_e": [{"site": "W", "mean": 10.27}, {"site": "N", "mean": -5.13, "tensor": [[-5.13, -4.44, -4.44], [-4.44, -5.13, -4.44], [-4.44, -4.44, -5.13]]}], "infrared_active_frequencies_cm-1": [343, 648], "permittivity_that_each_adds": [0.06, 15.2], "other_optical_frequencies_cm-1": [65, 302, 369, 1252], "highest_polar_longitudinal_frequency_cm-1": 1076}, "structure": {"origin_choice": 2, "cell": {"a": 8.504}, "sites": [["W", "8a", 0.125, 0.125, 0.125], ["N", "16c", 0, 0, 0]], "relaxed_in": "r²SCAN", "starting_structure": "a calculated one from the Materials Project"}, "ground_state": {"method": "r²SCAN", "program": "dft", "energy_above_hull_meV_per_atom": 166, "magnetic_order": "none"}, "notes_on_the_results": {"notes": ["The k-mesh may be coarse for the vibrations. It wasn't refined further, since a small error in their forces would change the static permittivity by under 4%.", "The least direct gap is only 0.96 eV in r²SCAN, whose gaps are usually too narrow, so the electronic permittivity and the figures that grow with it may be too large. In our tests r²SCAN's ε∞ was 7% above measurement in GaAs, but 29% in Cu₂O, whose band edge has d states.", "Of the 15.2 that the ions add to the mean permittivity, 15.2 comes from the vibration at 648 cm⁻¹ (kinetic energy 95% N). The polar vibrations' mean frequency, weighted by what each adds and taken over inverse squares, is 648 cm⁻¹.", "The lowest optical vibration's kinetic energy is 100% N, and the highest one's 100% N.", "The structure's symmetry forbids piezoelectricity.", "The remaining notes are on the crystal's structure and ground state.", "The crystal's relaxation moved far from the starting structure.", "The crystal's relaxation began in space group I-42d with 6 atoms in the primitive cell, and ended within 0.03 Å of the higher symmetry of space group Fd-3m.", "Another structure of this formula, one from the Materials Project in space group P6_3/mmc, lies 59 meV per atom below the crystal.", "At its size, the gap in r²SCAN is typically 20 to 40% too narrow, by our tests, and can be under half the real one."], "on_the_method": {"known_error": "In our tests against measurements, in r²SCAN, electronic permittivities over 5, in transition metals' compounds, were typically 16% too high (12 crystals), and static ones from 20 to 40 were 16% off (20, mostly measured at room temperature)."}}, "run_times": {"this_property": ["r²SCAN DFPT Γ-point phonons, permittivity and Born charges with their ground state (6 atoms, 5×5×5 k-mesh, 8×8×8 k-mesh for the density and further k-points of its own for the field's response): 36 s on 16 vCPUs (AMD EPYC)."]}}